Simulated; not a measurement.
{"formula": "La2Ni4GaAl", "space_group": "P-3m1", "property": "orbital make-up of the electronic states", "method": {"name": "r²SCAN, with Löwdin's projections of the states", "program": "our DFT code", "known_error": "In our tests on 61 crystals, our DFT code and VASP agreed within 0.05 eV on a centre and 1 point on a share nine times in ten, but another choice of orbitals often changes a share by 10 to 60% of itself, and typically moves a centre by 0.1 eV, or by 0.3 for an early metal's d and 0.7 for a metal's p."}, "notes": ["Our DFT code projects the states on free atoms' orbitals, made orthogonal by Löwdin's method, and our own script averages over energy, so counts and shares are approximate.", "A shell's centre is the mean energy of the middle 80% of its filled states, over all its element's atoms, and its marks are the means around their 10% and 90% points. Its count includes its share of the bonds, so a formally empty shell has one too.", "Energies are from the Fermi level, and states are counted down to −12 eV, or −17 for La 5d, Ga 4s, Ga 4p and Al 3p. A shell may have gaps between its marks, so its centre is a mean and needn't be a level. Weight in a distant band can pull a mark far out, and the centre too.", "Densities of states are of both spins, and are converged to about 5%, except beside narrow peaks and in dips. Those at the Fermi level are averaged over about 0.1 eV, so beside a steep edge they take in its tail.", "The rest of the states lies in shells that aren't named, such as most elements' outer s, or in no orbital, as between the atoms. Most metals' empty p shells aren't projected on, so their neighbours' counts and shares take in part of that weight.", "The d shell of La is wide enough to take in part of the neighbours' states, so its weight in the filled states and at the Fermi level can be too high.", "The f shell of La is empty in the free atom, so its count is mixed in from other states, and its weight in the filled states and at the Fermi level depends much on the projection."], "values": {"filled_shells": {"La 5d": {"electrons_per_atom": 2.2, "centre_eV": -2.45, "lower_mark_eV": -5.8, "upper_mark_eV": -0.4}, "La 4f": {"electrons_per_atom": 0.2, "centre_eV": -1.76, "lower_mark_eV": -3.6, "upper_mark_eV": -0.3}, "Ni 3d": {"electrons_per_atom": 8.9, "centre_eV": -1.94, "lower_mark_eV": -3.2, "upper_mark_eV": -1.0}, "Ga 4s": {"electrons_per_atom": 1.2, "centre_eV": -7.18, "lower_mark_eV": -8.3, "upper_mark_eV": -3.6}, "Ga 4p": {"electrons_per_atom": 2.4, "centre_eV": -2.91, "lower_mark_eV": -4.9, "upper_mark_eV": -0.6}, "Al 3p": {"electrons_per_atom": 2.4, "centre_eV": -2.76, "lower_mark_eV": -5.0, "upper_mark_eV": -0.5}}, "states_at_the_fermi_level_per_eV_per_atom": 0.71, "mean_states_per_eV_per_atom_in_ranges_from_the_fermi_level": {"−1.5 to 0 eV": 1.33, "−0.3 to 0 eV": 0.59, "0 to 0.3 eV": 0.8, "0 to 1.5 eV": 0.67}, "shares_at_the_fermi_level_percent": {"Ni 3d": 35, "La 5d": 25, "Al 3p": 11, "Ga 4p": 10, "La 4f": 3, "Ga 4s": 1, "the rest": 15}, "states_at_the_fermi_level_per_eV_per_atom_of_its_element": {"La 5d": 0.71, "La 4f": 0.094, "Ni 3d": 0.49, "Ga 4s": 0.037, "Ga 4p": 0.55, "Al 3p": 0.65}}, "structure": {"cell": {"a": 4.19, "c": 9.654}, "sites": [["La", "2d", "1/3", "2/3", 0.2508], ["Ni", "2d", "1/3", "2/3", 0.5441], ["Ni", "2d", "1/3", "2/3", 0.9608], ["Ga", "1a", 0, 0, 0], ["Al", "1b", 0, 0, 0.5]], "relaxed_in": "r²SCAN", "starting_structure": "a calculated one from the Open Quantum Materials Database"}, "ground_state": {"method": "r²SCAN", "program": "our DFT code", "energy_above_hull_meV_per_atom": 15, "magnetic_order": "none"}, "notes_on_the_results": {"notes": ["Within 1.5 eV of the Fermi level the density of states, per eV and atom and averaged over about 0.1 eV, is highest (3.44) at −1.20 eV. It stays above half of that from −1.43 to −1.02 eV. Within 1.5 eV of the Fermi level it is lowest (0.25) at +1.30 eV."]}, "run_times": {"this_property": ["Our DFT code, r²SCAN single point with density of states (8 atoms, 400 k-points, 2,268-point k-mesh for the density of states): 18 s on 16 vCPUs (AMD EPYC)."]}}